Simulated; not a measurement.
{"material": "amorphous Si₇₃Ba₂₇ oxynitride with 11% N", "family": "silicate glasses and oxynitrides", "design": {"base": "Si", "second": "Ba", "second_percent": 27, "third": null, "third_percent": 0, "fourth": null, "fourth_percent": 0, "nitrogen": 11}, "nominal_atomic_percent": {"Ba": 10.23, "N": 6.83, "O": 55.29, "Si": 27.65}, "method": "One cell of this glass, which learned potentials quenched from the melt and DFT then relaxed. One cell's values scatter about the glass's. Springs kept the hot anions from pairing. So fast a quench leaves more disorder than a real glass has, and the composition may really crystallise or unmix. VASP then calculated the cells in r²SCAN+rVV10 at one k-point, without spin. A cell counts as relaxed if no force is over 0.15 eV/Å. A learned potential proposes how the ions follow a strain or a field, and directions in which it slides are pinned. That can leave one cell's modulus a fifth too high. The moduli are Voigt's averages, an upper bound. Neighbours are counted within 1.32 times the cation's usual distance to its three nearest anions, and their means are over the cations. The mean bond length averages each kind of bond's median. The formation energy is from the elements' crystals and molecules, whose runs had their own cutoff and k-meshes, with no correction. The electrons' responses are plain r²SCAN's. The spectrum is of independent electrons on a finer mesh, with the empty bands raised by HSE06's shift. Tauc's line is fitted where α is 30,000 to 200,000 per cm, and no gap is given where it ends well below the cells' lowest transitions. The index is at 633 nm, from ε∞ in a finite field, with that spectrum's dispersion.", "check_against_measurements": {"summary": "Against measurements on dense films and bulk glasses of oxides and oxynitrides, this method's mean error, and its root-mean-square error in a change, were: density 1% low and 5% (45 cases); Young's modulus 18% low and 21% (29 cases); index 1% high and 3% (34 cases); dielectric constant κ 3% low and 37% (76 cases); Tauc gap 13% low and 23% (31 cases, and 1 with no value). Over amorphous materials of all sorts, they were 1% high and 2% for 50 bond lengths, and 1% high and 13% for 53 coordination numbers. No formation energy or thermal conductivity was compared.", "properties": {"density": {"bar": "met", "least_change_taken_as_resolved": "12%"}, "Young's modulus": {"bar": "missed, with an error in a change of 21% (23% among films), against a bar of 11% and 64% for predicting no change", "least_change_taken_as_resolved": "26%"}, "refractive index": {"bar": "missed, with an error in a change of 4.1% among films, against a bar of 3.5% and 19% for predicting no change", "least_change_taken_as_resolved": "7%"}, "dielectric constant κ": {"bar": "missed, with an error in a change of 37% (45% among films), against a bar of 15% and 90% for predicting no change", "least_change_taken_as_resolved": "57%"}, "Tauc gap": {"bar": "missed, with an error in a change of 23%, against a bar of 9% and 39% for predicting no change", "least_change_taken_as_resolved": "26%"}, "mean bond length": {"bar": "missed, with an error in a change of 2.7% among films, against a bar of 2% and 22% for predicting no change", "least_change_taken_as_resolved": "4%"}, "mean coordination number": {"bar": "missed, with an error in a change of 13% (15% among films), against a bar of 10% and 69% for predicting no change", "least_change_taken_as_resolved": "17%"}}}, "atoms_in_the_cell": {"Ba": 10, "N": 6, "O": 53, "Si": 26}, "density_g_per_cm3": 3.513, "youngs_modulus_gpa": 68.05, "mean_coordination": 5.0, "mean_bond_length_angstrom": 2.155, "formation_energy_ev_per_atom": -2.903, "static_dielectric_constant": 8.789, "refractive_index": 1.64, "tauc_gap_ev": 5.547, "bulk_modulus_gpa": 51.077, "shear_modulus_gpa": 26.625, "electronic_dielectric_constant": 2.643, "hse06_gap_between_levels_at_gamma_ev": 4.43, "failures": [], "structure_from_the_learned_potential": {"cubic_cell_side_angstrom": 11.324, "positions_angstrom": {"Ba": [[10.065, 4.931, 7.338], [0.415, 1.623, 4.443], [7.038, 6.94, 9.29], [4.447, 1.189, 5.697], [8.874, 2.775, 11.243], [2.874, 8.001, 2.333], [9.997, 9.302, 6.895], [7.798, 11.025, 3.514], [9.942, 6.504, 2.391], [4.932, 8.281, 6.287]], "N": [[0.411, 10.649, 11.128], [3.955, 0.935, 3.046], [3.75, 7.762, 8.828], [4.889, 7.957, 0.188], [3.719, 5.923, 6.77], [7.013, 0.9, 10.343]], "O": [[5.458, 4.75, 0.462], [9.63, 7.275, 8.789], [4.248, 3.818, 2.885], [4.796, 5.42, 9.296], [7.629, 8.18, 6.576], [9.542, 2.518, 8.775], [8.854, 2.027, 3.119], [5.38, 3.948, 5.799], [0.425, 8.656, 9.298], [0.884, 11.093, 2.419], [4.486, 1.337, 9.024], [6.593, 1.539, 7.695], [9.855, 10.215, 1.732], [2.578, 9.171, 10.864], [0.453, 1.913, 0.906], [9.48, 6.684, 5.312], [6.842, 9.486, 10.544], [10.134, 8.324, 11.276], [6.201, 3.296, 9.717], [6.421, 6.439, 2.309], [6.826, 9.025, 1.774], [7.792, 8.073, 3.875], [7.826, 3.855, 4.83], [9.174, 10.663, 10.485], [11.116, 0.466, 7.881], [2.621, 6.669, 11.199], [7.923, 5.722, 0.174], [2.434, 5.828, 3.285], [0.283, 8.495, 2.797], [7.475, 4.092, 2.134], [2.03, 0.635, 6.418], [7.699, 10.476, 8.31], [2.7, 0.521, 0.576], [6.705, 6.177, 5.187], [1.652, 3.369, 2.713], [6.601, 10.973, 5.883], [3.605, 3.388, 10.234], [6.275, 2.222, 3.485], [10.424, 10.465, 4.305], [2.867, 3.806, 5.059], [5.106, 8.367, 3.709], [10.634, 4.174, 1.637], [7.527, 4.909, 7.292], [1.845, 1.868, 8.846], [5.009, 1.957, 1.04], [0.082, 6.197, 10.444], [1.944, 10.612, 8.711], [8.911, 0.744, 6.688], [2.132, 5.408, 9.008], [1.48, 4.288, 0.152], [3.587, 3.244, 7.49], [4.99, 10.612, 0.919], [10.708, 2.655, 6.42]], "Si": [[6.799, 5.305, 1.223], [2.803, 4.324, 3.466], [7.635, 10.779, 9.942], [6.421, 7.926, 2.942], [3.537, 6.154, 8.41], [3.329, 2.488, 8.913], [5.807, 9.27, 0.487], [7.976, 7.234, 5.328], [3.847, 4.364, 6.29], [3.59, 7.897, 10.488], [11.051, 9.972, 2.917], [10.203, 9.955, 0.16], [1.398, 9.8, 9.982], [0.712, 3.505, 1.358], [1.429, 0.595, 7.884], [7.699, 3.072, 3.407], [7.41, 0.261, 7.111], [10.694, 7.559, 9.923], [1.135, 0.423, 0.921], [6.09, 1.722, 9.265], [4.123, 0.569, 1.381], [5.004, 4.208, 10.343], [6.849, 4.683, 5.877], [1.609, 5.596, 10.541], [4.855, 2.338, 2.645], [10.038, 1.697, 7.513]]}}, "structure_relaxed_by_dft": {"cubic_cell_side_angstrom": 11.278, "positions_angstrom": {"Ba": [[10.063, 4.958, 7.318], [0.208, 1.687, 4.345], [7.0, 6.89, 9.2], [4.38, 1.189, 5.686], [8.848, 2.769, 11.181], [2.841, 8.008, 2.313], [9.991, 9.27, 6.852], [7.724, 10.974, 3.487], [9.85, 6.476, 2.394], [4.899, 8.298, 6.247]], "N": [[0.421, 10.589, 11.112], [4.033, 0.856, 3.032], [3.706, 7.752, 8.782], [4.907, 7.864, 0.176], [3.649, 5.918, 6.717], [6.959, 0.901, 10.299]], "O": [[5.42, 4.75, 0.463], [9.586, 7.255, 8.752], [4.305, 3.763, 2.9], [4.726, 5.405, 9.243], [7.581, 8.165, 6.586], [9.457, 2.526, 8.733], [8.897, 2.023, 3.158], [5.36, 3.933, 5.804], [0.45, 8.588, 9.301], [0.897, 11.035, 2.447], [4.442, 1.325, 8.974], [6.554, 1.553, 7.646], [9.81, 10.206, 1.755], [2.604, 9.14, 10.854], [0.427, 1.889, 0.92], [9.436, 6.675, 5.303], [6.832, 9.43, 10.447], [10.049, 8.306, 11.248], [6.142, 3.299, 9.66], [6.522, 6.397, 2.291], [6.829, 8.979, 1.736], [7.749, 8.084, 3.887], [7.816, 3.866, 4.816], [9.134, 10.668, 10.474], [11.026, 0.454, 7.87], [2.602, 6.632, 11.159], [7.923, 5.613, 0.113], [2.478, 5.784, 3.219], [0.255, 8.442, 2.805], [7.457, 4.029, 2.106], [1.978, 0.604, 6.374], [7.733, 10.48, 8.253], [2.699, 0.535, 0.585], [6.661, 6.171, 5.178], [1.717, 3.307, 2.671], [6.554, 10.921, 5.854], [3.558, 3.372, 10.208], [6.314, 2.173, 3.487], [10.357, 10.426, 4.321], [2.863, 3.777, 5.024], [5.074, 8.295, 3.649], [10.617, 4.152, 1.722], [7.507, 4.913, 7.283], [1.798, 1.859, 8.813], [5.019, 1.94, 1.021], [0.043, 6.169, 10.462], [1.931, 10.569, 8.689], [8.869, 0.811, 6.591], [2.064, 5.408, 8.954], [1.445, 4.242, 0.128], [3.534, 3.238, 7.461], [4.971, 10.536, 0.844], [10.733, 2.684, 6.44]], "Si": [[6.799, 5.248, 1.189], [2.843, 4.278, 3.429], [7.612, 10.751, 9.885], [6.418, 7.886, 2.909], [3.478, 6.152, 8.356], [3.282, 2.476, 8.882], [5.808, 9.2, 0.443], [7.933, 7.23, 5.33], [3.817, 4.351, 6.264], [3.59, 7.854, 10.448], [10.997, 9.929, 2.939], [10.153, 9.936, 0.183], [1.411, 9.751, 9.969], [0.721, 3.475, 1.364], [1.388, 0.583, 7.849], [7.714, 3.055, 3.408], [7.389, 0.29, 7.051], [10.628, 7.531, 9.91], [1.138, 0.411, 0.945], [6.046, 1.723, 9.217], [4.142, 0.538, 1.358], [4.952, 4.203, 10.3], [6.825, 4.676, 5.867], [1.575, 5.571, 10.503], [4.897, 2.278, 2.644], [9.99, 1.713, 7.477]]}}, "run_times": ["melt and quench on the learned potential PET-MAD-S 1.6 (with VASP's single points, to correct its pressure), 6 runs (95 to 100 atoms): 5,573 to 8,802 s each on 4 vCPUs (AMD EPYC).", "r²SCAN+rVV10 relaxation in VASP, 6 runs (95 to 100 atoms): 239 to 996 s each on 16 vCPUs (AMD EPYC, Intel Xeon).", "r²SCAN response to a field in VASP, 4 runs (95 to 100 atoms): 815 to 1,051 s each on 16 vCPUs (AMD EPYC, Intel Xeon).", "r²SCAN+rVV10 force constants in VASP, 4 runs (95 to 100 atoms): 675 to 1,206 s each on 16 vCPUs (AMD EPYC, Intel Xeon).", "r²SCAN+rVV10 elastic constants in VASP, 6 runs (95 to 100 atoms): 532 to 998 s each on 16 vCPUs (AMD EPYC, Intel Xeon).", "HSE06 levels in VASP, 4 runs (95 to 100 atoms): 106 to 241 s each on 16 vCPUs (AMD EPYC).", "r²SCAN optical spectrum in VASP, 4 runs (95 to 100 atoms): 305 to 662 s each on 16 vCPUs (AMD EPYC, Intel Xeon)."]}